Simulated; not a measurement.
{"formula": "Mn3Ir", "space_group": "Pm-3m", "property": "dilute substitutional solute", "of": {"solute": "Cr"}, "method": {"name": "r²SCAN supercell, relaxed in a fixed cell and corrected for its strain", "program": "dft", "known_error": "In pure non-magnetic metals, plain r²SCAN missed 22 measured heats of solution by 0.13 eV on average and up to 0.5, 32 changes of volume by 0.6 Å³ and up to 3.8, with transition metals' the worst, and 18 bindings with a vacancy by 0.07 eV and up to 0.2, and all three heats at saturation were 0.3 to 0.7 eV too high; no compound was checked; no magnet was checked in this functional."}, "notes": ["Those differ slightly, which adds to the error of any difference between the runs, and can by itself fail a check.", "One atom of Cr took the place of one of Mn or Ir in a ferrimagnetic supercell of 64 atoms that repeats every 10.7 Å, and the atoms were relaxed in the fixed cell. Each of three unlike sites was calculated.", "No site between the atoms was calculated. Each relaxation kept its starting symmetry, so a lower form with less would have been missed. Zero-point motion and the entropy of vibrations are left out.", "The values leave out spin–orbit coupling.", "The remaining notes are on the crystal's structure and ground state.", "r²SCAN can give a metal moments that are too large, or that the real one lacks, and can choose the wrong order.", "r²SCAN's large moments on Mn made several metals' volumes over 5% too large in our tests."], "caution": "The crystal's structure or ground state is in some doubt; see the notes after the results.", "structure": {"cell": {"a": 3.817}, "sites": [["Mn", "3c", 0, 0.5, 0.5], ["Ir", "1a", 0, 0, 0]], "relaxed_in": "r²SCAN", "starting_structure": "a calculated one from the Alexandria database"}, "values": {"replaces": "Mn", "heat_of_solution_from_its_element_eV": -0.1, "chemical_potential_of_the_replaced_atom_for_that_heat_from_its_element_eV": -0.23, "heat_of_solution_at_saturation_eV": 0.08, "change_of_volume_Å3_per_solute_atom": 0.3, "solute_moment_μB": -3.1}, "ground_state": {"method": "r²SCAN", "program": "dft", "energy_above_hull_meV_per_atom": 0, "magnetic_order": "ferrimagnetic"}, "notes_on_the_results": {"notes": ["Its heat of solution on Mn is −0.10 eV, counted from antiferromagnetic bcc Cr (space group Im-3m), so dissolving it gives off heat. That is for the growth of the host that favours the solute most, with a chemical potential, counted from the element at 0 K, of −0.23 eV for Mn, in equilibrium with solid Mn₂Ir from Alexandria. It would be 0.27 eV on Mn and 0.31 eV on Ir, in the growth that favours each. At saturation the heat on Mn is 0.08 eV, with chemical potentials, counted from the elements at 0 K, of −0.19 eV for Cr and −0.23 eV for Mn, in equilibrium with solid CrMn₂Ir (structure by analogy). The higher that is, the less dissolves. r²SCAN puts the magnetic metal Cr too low in energy beside many of its compounds, so a heat that is counted from it may be some tenths of an eV too high, above all where the solute loses its moment.", "Relaxing moves the nearest atoms: 8 Mn by 0.02 Å inwards on average; 4 Ir by 0.03 Å outwards on average. By the cell's stress and the host's bulk modulus, each atom of Cr would swell the crystal by 0.3 Å³, or 2% of a mean atom's volume. The Cr has a moment of 3.15 μB, against the host's. It changes the crystal's net moment by +0.53 μB.", "The remaining notes are on the crystal's structure and ground state.", "A non-collinear magnetic order, of which none was calculated, is likely to be lower.", "In its magnetic order, a distortion strains the crystal by up to 2.2%, which is averaged out in the structure that is given."]}, "run_times": {"this_property": ["Choice of a supercell: 3 s on 16 vCPUs (AMD EPYC).", "r²SCAN single point, 3 runs (4 atoms, 3,072 k-points, spin-polarised): 15 to 20 s each on 4 vCPUs (AMD EPYC), summing to 51 s.", "r²SCAN single point, 8 runs (64 atoms, spin-polarised): from 35 s (16 k-points) to 4.0 min (192 k-points) on 16 vCPUs (AMD EPYC), summing to 13 min.", "r²SCAN relaxation in a fixed cell, 6 runs (64 atoms, 16 k-points, spin-polarised): from 47 s (3 steps) to 1.7 min (4 steps) on 16 vCPUs, summing to 6.8 min.", "r²SCAN single point (64 atoms, 16 k-points, spin-polarised): 2.7 min on 16 vCPUs (AMD EPYC).", "Together these used 6.1 vCPU-hours.", "Its runs, timed or not, include those on the perfect crystal, but not any shared ones behind its elements' energies and its competing phases."]}}